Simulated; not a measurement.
{"formula": "BaSrAl2", "space_group": "Amm2", "property": "plasma frequency and Fermi velocity", "method": {"name": "r²SCAN", "program": "The DFT code and BoltzTraP2 26.3.1", "known_error": "In our tests on 28 metals, its plasma frequencies missed the measured ones by 13% in the median and were mostly too high, most of all in the magnets Fe and FeSn, at 1.7 and 2.6 times the measured."}, "notes": ["BoltzTraP2 interpolated the bands from 234 irreducible k-points. The sums over the Fermi surface are at 300 K, without spin–orbit coupling. The plasma frequency is Drude's, unscreened. All electrons are taken to have one mean free path λ, which isn't calculated. Correlations that make electrons heavier are left out.", "These are the figures of the magnetic order that is given, and can change much with that order."], "caution": "The crystal's structure or ground state is in some doubt; see the notes after the results.", "structure": {"cell": {"a": 4.606, "b": 5.124, "c": 12.331}, "sites": [["Ba", "2a", 0, 0, 0], ["Sr", "2b", 0.5, 0, 0.2829], ["Al", "2a", 0, 0, 0.701], ["Al", "2b", 0.5, 0, 0.594]], "relaxed_in": "r²SCAN", "starting_structure": "a calculated one from the Alexandria database"}, "values": {"plasma_frequency_eV": 2.54, "rms_fermi_velocity_1e5_m_per_s": 3.03, "resistivity_times_mean_free_path_1e-16_ohm_m2": 24.4, "lowest_plasma_frequency_eV": 1.7, "highest_plasma_frequency_eV": 3.17, "resistivity_times_mean_free_path_along_best_axis_1e-16_ohm_m2": 15.8, "resistivity_times_mean_free_path_along_worst_axis_1e-16_ohm_m2": 52.9, "spin_polarisation_of_current_percent": -15}, "ground_state": {"method": "r²SCAN", "program": "dft", "energy_above_hull_meV_per_atom": 69, "magnetic_order": "ferromagnetic", "kind_of_order_is_decided_in_this_method": false}, "notes_on_the_results": {"notes": ["The plasma frequency is 3.17 eV along a, 2.53 along b and 1.70 along c, with a root mean square of 2.54.", "The resistivity times λ is 15.8 × 10⁻¹⁶ Ω m² along a, 24.4 along b and 52.9 along c, with a harmonic mean of 24.4.", "The mean plasma frequency is 1.66 eV for the majority spin and 1.93 eV for the minority spin, which add in squares. In these sums the two spins have 0.47 and 0.51 states per eV and atom, with root-mean-square velocities of 2.87 and 3.17 × 10⁵ m/s. With one relaxation time, the current's spin polarisation is 15%, in favour of the minority spin.", "The remaining notes are on the crystal's structure and ground state.", "Another structure of this formula, one from Alexandria in space group Cmcm, lies 54 meV per atom below the crystal.", "The magnetic order is undecided, since no order with opposed spins was tried. DFT often gives a metal weak moments that the real one lacks, so this one's may not be real."]}, "run_times": {"this_property": ["r²SCAN single point with band energies, 3 runs (4 atoms, 1,600 k-points, spin-polarised): from 36 s (bands at 320 k-points) to 48 s (bands at 99 k-points) on 16 vCPUs (Intel Xeon), summing to 2.1 min.", "BoltzTraP2, band interpolation and Boltzmann transport, 2 runs (4 atoms, 8 bands): 4 s (99 irreducible k-points) and 4 s (234 irreducible k-points) on 4 vCPUs (Intel Xeon).", "Together these used 34 vCPU-minutes."]}}